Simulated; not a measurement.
{"series": "Guests put into the same voids of amorphous WSi₂, in which only the guest changes", "guest": "V", "host": "amorphous WSi₂", "what": "One extra V atom, put in turn into each cell's roomiest void and the roomiest that lies 4.5 Å or more from that, and the lowest way that was found out of the place in which it comes to rest. That can be the site of a host atom, which it has pushed away. These are single hops, often uphill or with neighbours moving too, and not a path across the film.", "method": "Plane-wave PAW DFT in our DFT code, in neutral cells at the host's own lattice, with a Gaussian smearing of 0.1 eV and no vibrational terms. r²SCAN relaxed the atoms to about 0.025 eV/Å, and ran climbing-image elastic bands to 0.06, at the one k-point (¼, ¼, ¼) and without the program's default test that a top has only one unstable direction. Its energies are single points with a search for lower electronic states, on a shifted 2×2×2 mesh, with a smooth cutoff centred on 510 eV, and are extrapolated to no smearing. PBEsol and RPBE have the same structures, scaled to the host's volume in that functional, with no relaxation or search of their own, so a very low barrier can come out negative. They start from r²SCAN's state, or for a foreign guest from V to Ni afresh, with a moment on it.", "search": "The learned potential PET-MAD-S 1.6 let the guest fall, up to six times, to any lower state that it found within 2 Å or behind a barrier under 0.3 eV. It then pulled it in up to 16 directions until it rested in a well 2 Å or more away, and relaxed up to six of those paths. r²SCAN ran up to four of the lowest. From r²SCAN's start, another learned potential then made bands to up to 32 points around the guest, and r²SCAN ran up to three of the lowest. Where r²SCAN met a lower start, both searches proposed again from there, for up to six rounds in all. r²SCAN's lowest band from the last start that moves the guest 1.8 Å or more is given, with any that ends in a well preferred. In 2 of the voids a like guest's result pointed to a much lower path or site, so its path, or its whole structure with this guest in its place, was tried too, with more rounds from any lower start. ", "definitions": "The solution energy is the cell's with the guest, less the host's and that of an atom of the guest's element. Where the host relaxed to a lower state once the guest was taken out, that state is the reference (host_settled_by_eV). The barrier is the path's top over its start, and the top over the element is the sum of those two. Any settling of the glass along the path counts in its top and end. Where the guest's resting place includes the chief moves of a still lower state, which the same cell reached once a guest was taken out in another run, that one is the reference (host_settled_in_another_run_by_eV). An element's reference is its crystal, relaxed in each functional: body-centred cubic V. A rate is (kT/h) exp(−barrier/kT), with that prefactor assumed, for a guest that is already at the start. It ignores the hop back, and so is no rate of diffusion. Neighbours lie within 0.45 Å of the sum of the two covalent radii. Charges and volumes are Bader's, and are null where the program warned of unstable basins at or beside the guest, and for Be, whose charges proved erratic. Moments are Hirshfeld's, and in a host that is otherwise no magnet a small one on the cell alone may be an artefact. atoms_near lists those within 3.6 Å of the guest, by their x, y and z from it in Å. band is at the one k-point, and gives each image's distance of the guest from its start in Å, and its energy in eV. Of the other bands, an unfinished one was usually stopped as too high, so its top is no saddle, and one to no well ends under 0.05 eV below its top. band's_warnings are the program's own codes. estimated_change_at_a_relaxed_volume_eV comes from the pressures and the bulk modulus, and isn't included in any value.", "lab_check": "This missed its check. It rests on three loose measurements of Cu's activation energy, with a mark of 25% on average. The last probably includes the energy of solution, and our mean top over the element is 58% under it. We found no value that we could use for amorphous Ta–N, Ta–Si–N, Ti–Si–N, W–N or a carbide. In 32 scored cases in metallic glasses the same barrier was on average 53% off, and too low in all. So these single hops' barriers and rates shouldn't be taken for those of long-range diffusion. No solution energy was checked.", "known_errors": "Sites differ, so in nitrides and carbides a case's mean solution energy has a standard error of about 0.24 eV (34% of its typical size), and its mean barrier one of 0.23 eV (18%). In other hosts those are 0.16 eV (26%) and 0.18 eV (16%). A missed path leaves a barrier too high, and a missed site leaves a solution energy too high and usually its barrier too low. A settling of the glass that no run exposed counts as binding, and leaves a solution energy too low. The later rounds of the search lowered the first round's top by over 0.1 eV in 161 of 791 voids. In 5% of hops the motion across the top is chiefly the host's, so the barrier of the guest's own step may differ. In 15 cases, a search twice as hard from another seed moved 90 solution energies by a mean of 0.24 eV (31% of their mean size): 22 down and 14 up by over 0.1 eV, and at worst by 2.0. It moved 88 barriers by a mean of 0.29 eV (22% of their mean size): 22 down and 24 up by over 0.1 eV, and at worst by 2.5. It moved those 15 cases' mean barriers by a mean of 0.16 eV (12% of their mean size). Going from the one k-point to the mesh moved 1309 barriers of voids and vacancies by a mean of 0.05 eV (5% of their mean size), and a 3×3×3 mesh then moved 16 voids' barriers by a mean of 0.02 eV (1% of their mean size). VASP's r²SCAN, on the same structures, differed from 23 barriers by a mean of 0.005 eV (0.5% of their mean size). The test of a top's order left 13 voids' barriers unchanged, 12 of them in metallic glasses. Three more, in trial cells of nitrides, gave no comparison, as the repeat found a lower start. No larger cell was tried.", "the_host": {"cells": "3 periodic cells with no surface, chosen from four or five for a low energy and no strong Bragg peak, though so small a cell can be partly ordered or demixed. Learned potentials quenched them from the melt (NEP89, under 1 GPa, at about 2 and 10 K/ps). The learned PET-MAD-S 1.6 annealed each briefly and kept whichever of 580 or more local disturbances, swaps of unlike atoms among them, lowered it, and r²SCAN relaxed it to about zero stress. Such a glass can still settle further, and a deposited film can be more porous, less pure or crystalline.", "atoms_in_a_cell": {"Si": 72, "W": 36}, "in_r²SCAN_without_spin": {"density_g_cm3": 9.02, "one_cell's_rough_bulk_modulus_GPa": 180, "states_at_the_Fermi_level_per_eV_and_atom": 0.32, "mean_Bader_charges_e": {"Si": -0.1, "W": 0.2}}}, "over_the_voids": {"solution_energy_eV": {"count": 6, "mean": {"r²SCAN": -0.79, "PBEsol": -0.8, "RPBE": -0.69}, "r²SCAN's_range": [-0.95, -0.51], "r²SCAN's_standard_error": 0.06, "methods'_agreement_beyond_0.05_eV": {"on_each_member's_sign": {"agree": 6, "disagree": 0}, "on_each_pair's_order": {"agree": 11, "disagree": 1, "too_close_to_tell": 3}}}, "barrier_eV": {"count": 6, "mean": {"r²SCAN": 1.4, "PBEsol": 1.41, "RPBE": 1.29}, "r²SCAN's_range": [0.75, 1.97], "r²SCAN's_standard_error": 0.2, "methods'_agreement_beyond_0.05_eV": {"on_each_member's_sign": {"agree": 6, "disagree": 0}, "on_each_pair's_order": {"agree": 12, "too_close_to_tell": 2}}}, "top_over_the_element_eV": {"count": 6, "mean": {"r²SCAN": 0.61, "PBEsol": 0.6, "RPBE": 0.61}, "r²SCAN's_range": [0.08, 1.04], "r²SCAN's_standard_error": 0.16, "methods'_agreement_beyond_0.05_eV": {"on_each_member's_sign": {"agree": 5}, "on_each_pair's_order": {"agree": 14, "disagree": 0}}}}, "voids": [{"cell": 1, "solution_energy_eV": {"r²SCAN": -0.78, "PBEsol": -0.76, "RPBE": -0.63}, "barrier_eV": {"PBEsol": 1.99, "RPBE": 1.72}, "top_over_the_element_eV": {"PBEsol": 1.23, "RPBE": 1.09}, "end_over_start_eV": {"PBEsol": 1.46, "RPBE": 1.22}, "log10_of_the_hop's_rate_per_s": {"100 °C": {"r²SCAN": -11.2, "PBEsol": -14.0, "RPBE": -10.4, "spread": 3.6}, "400 °C": {"r²SCAN": -0.2, "PBEsol": -1.8, "RPBE": 0.3, "spread": 2.1}}, "host_settled_by_eV": {"r²SCAN": 0.21}, "in_r²SCAN": {"start's_distance_from_the_void_Å": 0.5, "at_the_start": {"neighbours": {"Si": {"count": 7, "shortest_Å": 2.38, "mean_Å": 2.57}, "W": {"count": 6, "shortest_Å": 2.97, "mean_Å": 3.25}}, "charge_e": 0.95, "volume_Å³": 10.5, "moment_μB": 1.3, "cell's_moment_μB": 1.4, "moment's_size_in_each_method_μB": {"r²SCAN": 1.3, "PBEsol": 0.0, "RPBE": 0.7}, "atoms_near": "Si 1.64 -1.11 1.32; Si -1.87 0.36 -1.46; Si -1.98 -1.15 0.79; Si 0.81 -2.38 -0.67; Si 0.98 2.46 -0.32; Si -0.16 1.76 2.10; Si 1.45 0.49 -2.29; W 2.32 1.24 1.39; W -1.58 -2.12 -1.82; Si -1.35 2.92 0.08; W 3.01 -0.85 -0.82; W -2.61 1.31 1.55; W -0.51 2.30 -2.36; W -0.23 -2.63 2.18; Si 0.12 -1.04 -3.44"}, "host_atoms_displaced_over_1_Å_at_the_start": {"Si": 1}, "rise_in_the_cell's_pressure_on_insertion_GPa": 0.51, "estimated_change_at_a_relaxed_volume_eV": {"solution_energy": -0.02, "barrier": -0.12}, "at_the_top": {"neighbours": {"Si": {"count": 6, "shortest_Å": 2.35, "mean_Å": 2.45}, "W": {"count": 3, "shortest_Å": 2.56, "mean_Å": 2.88}}, "charge_e": 0.8, "volume_Å³": 10.4, "moment_μB": 0.7, "cell's_moment_μB": 0.8, "moment's_size_in_each_method_μB": {"r²SCAN": 0.7, "PBEsol": 0.0, "RPBE": 0.0}, "atoms_near": "Si 1.44 -1.72 0.71; Si 1.71 1.63 -0.23; Si -0.14 -1.25 -2.02; Si -1.08 -2.09 0.89; Si -0.76 2.33 0.67; W -1.89 0.33 1.69; Si 0.57 0.85 2.35; W 0.34 1.29 -2.50; W 2.91 0.13 1.44; Si 2.30 -0.51 -2.25; Si -3.33 -0.44 -0.31"}, "moving_most_across_the_top": "the guest", "at_the_end": {"neighbours": {"Si": {"count": 7, "shortest_Å": 2.36, "mean_Å": 2.53}, "W": {"count": 6, "shortest_Å": 2.63, "mean_Å": 3.07}}, "charge_e": 0.86, "volume_Å³": 9.9, "moment_μB": 0.0}, "jump_Å": 2.92, "neighbours_left_behind": 8, "other_atoms_that_moved_over_1_Å": ["Si 1.5"], "band": [[0.0, 0.0], [0.1, 0.4], [0.8, 1.17], [1.3, 1.71], [2.1, 1.24], [2.2, 1.22], [2.2, 0.95], [2.7, 0.94], [2.3, 0.78], [2.7, 1.16], [2.9, 1.07]], "band's_warnings": ["neb_end_point"], "other_bands'_tops_eV": ["1.72", "1.97 (unfinished)", "2.14 (unfinished)", "2.15 (unfinished)", "2.16 (unfinished)", "2.19 (unfinished)"], "proposed_paths_that_gave_no_band": 1, "moved_with_spin": true, "rise_in_the_cell's_pressure_from_start_to_top_GPa": 1.4}}, {"cell": 1, "solution_energy_eV": {"r²SCAN": -0.74, "PBEsol": -0.69, "RPBE": -0.63}, "barrier_eV": {"r²SCAN": 1.53, "PBEsol": 1.5, "RPBE": 1.34}, "top_over_the_element_eV": {"r²SCAN": 0.79, "PBEsol": 0.81, "RPBE": 0.72}, "end_over_start_eV": {"r²SCAN": 1.11, "PBEsol": 0.65, "RPBE": 0.81}, "log10_of_the_hop's_rate_per_s": {"100 °C": {"r²SCAN": -7.7, "PBEsol": -7.4, "RPBE": -5.3, "spread": 2.4}, "400 °C": {"r²SCAN": 1.7, "PBEsol": 1.9, "RPBE": 3.1, "spread": 1.4}}, "host_settled_by_eV": {"r²SCAN": 0.22}, "in_r²SCAN": {"start's_distance_from_the_void_Å": 1.8, "at_the_start": {"neighbours": {"Si": {"count": 8, "shortest_Å": 2.42, "mean_Å": 2.57}, "W": {"count": 3, "shortest_Å": 2.83, "mean_Å": 2.94}}, "charge_e": 0.84, "volume_Å³": 10.3, "moment_μB": 1.2, "cell's_moment_μB": 2.1, "moment's_size_in_each_method_μB": {"r²SCAN": 1.2, "PBEsol": 0.5, "RPBE": 0.7}, "atoms_near": "Si -1.81 1.44 0.69; Si 1.92 -0.65 1.33; Si -0.61 -2.36 0.08; Si 0.18 1.37 -2.02; Si -0.08 -1.11 -2.24; Si 2.49 -0.01 -0.96; Si -1.46 -0.72 2.17; W 0.40 1.06 2.59; W -2.85 -0.72 0.00; Si 0.40 2.84 0.69; W 1.72 -2.37 -0.88"}, "host_atoms_displaced_over_1_Å_at_the_start": {"Si": 2}, "rise_in_the_cell's_pressure_on_insertion_GPa": 0.93, "estimated_change_at_a_relaxed_volume_eV": {"solution_energy": -0.07, "barrier": -0.05}, "at_the_top": {"neighbours": {"Si": {"count": 6, "shortest_Å": 2.39, "mean_Å": 2.54}, "W": {"count": 3, "shortest_Å": 2.65, "mean_Å": 3.12}}, "charge_e": 0.9, "volume_Å³": 11.5, "moment_μB": 1.5, "cell's_moment_μB": 1.6, "moment's_size_in_each_method_μB": {"r²SCAN": 1.5, "PBEsol": 0.9, "RPBE": 1.2}, "atoms_near": "Si -0.17 2.25 -0.79; Si -0.91 -1.97 1.04; Si 2.47 0.27 -0.16; Si 0.05 -1.42 -2.21; W 1.56 -2.15 0.10; Si 1.62 -0.23 2.10; Si -1.58 1.71 1.33; W -3.04 -0.29 0.89; Si -2.75 -1.35 -1.52; W 2.25 1.99 -1.87; Si -1.72 -0.32 3.08"}, "moving_most_across_the_top": "the guest", "at_the_end": {"neighbours": {"Si": {"count": 7, "shortest_Å": 2.26, "mean_Å": 2.5}, "W": {"count": 5, "shortest_Å": 2.71, "mean_Å": 2.96}}, "charge_e": 0.79, "volume_Å³": 9.8, "moment_μB": 0.0}, "jump_Å": 2.56, "neighbours_left_behind": 7, "other_atoms_that_moved_over_1_Å": ["Si 1.4", "Si 1.1"], "band": [[0.0, 0.0], [0.2, 0.7], [1.0, 1.49], [1.7, 1.32], [2.0, 1.19], [2.1, 1.29], [2.4, 0.75], [2.4, 0.58], [2.5, 0.66], [2.6, 0.97], [2.6, 1.04]], "band's_warnings": ["neb_end_point"], "other_bands'_tops_eV": ["1.52", "1.98 (unfinished)", "2.05 (unfinished)", "2.05 (unfinished)", "2.08 (unfinished)", "2.46 (unfinished)"], "moved_with_spin": true, "rise_in_the_cell's_pressure_from_start_to_top_GPa": 0.48}}, {"cell": 2, "solution_energy_eV": {"r²SCAN": -0.95, "PBEsol": -1.08, "RPBE": -0.79}, "barrier_eV": {"r²SCAN": 1.46, "PBEsol": 1.59, "RPBE": 1.44}, "top_over_the_element_eV": {"r²SCAN": 0.51, "PBEsol": 0.51, "RPBE": 0.65}, "end_over_start_eV": {"r²SCAN": 0.21, "PBEsol": 0.22, "RPBE": 0.12}, "log10_of_the_hop's_rate_per_s": {"100 °C": {"r²SCAN": -6.8, "PBEsol": -8.6, "RPBE": -6.5, "spread": 2.1}, "400 °C": {"r²SCAN": 2.2, "PBEsol": 1.3, "RPBE": 2.4, "spread": 1.1}}, "host_settled_in_another_run_by_eV": {"r²SCAN": 0.26}, "in_r²SCAN": {"start's_distance_from_the_void_Å": 0.8, "at_the_start": {"neighbours": {"Si": {"count": 7, "shortest_Å": 2.46, "mean_Å": 2.58}, "W": {"count": 4, "shortest_Å": 2.82, "mean_Å": 3.02}}, "charge_e": 0.91, "volume_Å³": 10.6, "moment_μB": 1.3, "cell's_moment_μB": 1.7, "moment's_size_in_each_method_μB": {"r²SCAN": 1.3, "PBEsol": 0.0, "RPBE": 0.7}, "atoms_near": "Si -2.45 0.21 0.00; Si 2.21 -1.08 0.25; Si 0.46 -2.22 -1.03; Si 0.30 -0.26 -2.46; Si 0.43 2.22 -1.47; Si 0.38 2.05 1.71; Si -1.34 -1.74 1.67; W 1.20 -0.56 2.49; W 2.42 1.50 0.23; W -1.60 0.61 2.51; W -1.88 1.00 -2.59"}, "host_atoms_displaced_over_1_Å_at_the_start": {"Si": 2}, "rise_in_the_cell's_pressure_on_insertion_GPa": -0.34, "estimated_change_at_a_relaxed_volume_eV": {"solution_energy": 0.01, "barrier": -0.02}, "at_the_top": {"neighbours": {"Si": {"count": 6, "shortest_Å": 2.35, "mean_Å": 2.43}, "W": {"count": 4, "shortest_Å": 3.07, "mean_Å": 3.24}}, "charge_e": 0.85, "volume_Å³": 11.0, "moment_μB": 1.1, "cell's_moment_μB": 1.4, "moment's_size_in_each_method_μB": {"r²SCAN": 1.1, "PBEsol": 0.2, "RPBE": 0.7}, "atoms_near": "Si -0.59 2.24 0.40; Si -0.38 -2.15 -0.92; Si 0.20 -0.78 2.26; Si -1.72 0.02 -1.68; Si 2.04 -1.34 -0.47; Si 1.69 0.72 -1.81; W -0.42 2.03 -2.26; Si -3.17 -0.15 0.20; W 0.85 -2.95 1.07; W 0.17 -0.93 -3.15; W -0.17 1.67 2.87"}, "moving_most_across_the_top": "the guest", "at_the_end": {"neighbours": {"Si": {"count": 7, "shortest_Å": 2.41, "mean_Å": 2.51}, "W": {"count": 5, "shortest_Å": 2.52, "mean_Å": 3.07}}, "charge_e": 0.82, "volume_Å³": 9.9, "moment_μB": 0.0}, "jump_Å": 3.66, "neighbours_left_behind": 8, "other_atoms_that_moved_over_1_Å": ["Si 1.1"], "band": [[0.0, 0.0], [0.1, -0.01], [0.4, 0.29], [0.9, 0.31], [1.2, 0.91], [1.8, 1.42], [2.3, 1.32], [2.6, 1.22], [3.1, 0.79], [3.5, 0.48], [3.7, 0.27]], "band's_warnings": ["neb_end_point"], "other_bands'_tops_eV": ["1.42", "2.17", "1.86 (unfinished)", "2.24 (unfinished)", "2.24 (unfinished)", "2.43 (unfinished)"], "moved_with_spin": true, "rise_in_the_cell's_pressure_from_start_to_top_GPa": 0.45}}, {"cell": 2, "solution_energy_eV": {"r²SCAN": -0.81, "PBEsol": -0.9, "RPBE": -0.74}, "barrier_eV": {"r²SCAN": 0.9, "PBEsol": 0.72, "RPBE": 0.71}, "top_over_the_element_eV": {"r²SCAN": 0.08, "PBEsol": -0.17, "RPBE": -0.03}, "end_over_start_eV": {"r²SCAN": 0.65, "PBEsol": 0.41, "RPBE": 0.45}, "log10_of_the_hop's_rate_per_s": {"100 °C": {"r²SCAN": 0.8, "PBEsol": 3.1, "RPBE": 3.3, "spread": 2.5}, "400 °C": {"r²SCAN": 6.4, "PBEsol": 7.7, "RPBE": 7.9, "spread": 1.5}}, "host_settled_by_eV": {"r²SCAN": 0.26}, "in_r²SCAN": {"start's_distance_from_the_void_Å": 0.4, "at_the_start": {"neighbours": {"Si": {"count": 7, "shortest_Å": 2.5, "mean_Å": 2.58}, "W": {"count": 5, "shortest_Å": 3.08, "mean_Å": 3.24}}, "charge_e": 0.95, "volume_Å³": 11.0, "moment_μB": 1.3, "cell's_moment_μB": 1.4, "moment's_size_in_each_method_μB": {"r²SCAN": 1.3, "PBEsol": 0.2, "RPBE": 0.7}}, "host_atoms_displaced_over_1_Å_at_the_start": {"Si": 7, "W": 1}, "rise_in_the_cell's_pressure_on_insertion_GPa": 0.17, "estimated_change_at_a_relaxed_volume_eV": {"solution_energy": 0.0, "barrier": 0.0}, "at_the_top": {"neighbours": {"Si": {"count": 6, "shortest_Å": 2.52, "mean_Å": 2.68}, "W": {"count": 5, "shortest_Å": 2.53, "mean_Å": 3.13}}, "charge_e": 0.95, "volume_Å³": 11.8, "moment_μB": 1.5, "cell's_moment_μB": 1.4, "moment's_size_in_each_method_μB": {"r²SCAN": 1.5, "PBEsol": 0.2, "RPBE": 0.9}, "atoms_near": "Si -2.17 1.22 -0.36; Si -1.07 -2.25 0.34; W -1.44 -0.83 -1.90; Si 2.47 -0.90 -0.10; Si 0.80 -1.98 -1.63; Si 0.94 2.54 0.71; Si 0.80 -1.49 2.36; Si 2.49 0.91 1.62; W 2.63 1.44 -0.92; W -3.05 -0.79 0.74; W -0.35 3.00 -1.37; Si -0.63 0.33 3.29; Si -0.28 1.12 -3.20; W 1.33 -3.12 0.56"}, "moving_most_across_the_top": "the guest", "at_the_end": {"neighbours": {"Si": {"count": 6, "shortest_Å": 2.4, "mean_Å": 2.7}, "W": {"count": 3, "shortest_Å": 2.53, "mean_Å": 2.55}}, "charge_e": 0.83, "volume_Å³": 11.4, "moment_μB": 0.0}, "jump_Å": 2.19, "neighbours_left_behind": 6, "other_atoms_that_moved_over_1_Å": ["Si 1.2"], "band": [[0.0, 0.0], [0.0, 0.32], [0.1, 0.29], [0.2, 0.51], [0.4, 0.75], [0.8, 0.98], [1.4, 0.9], [2.0, 0.81], [2.2, 0.72], [2.2, 0.84], [2.2, 0.71]], "other_bands'_tops_eV": ["1.16 (unfinished)", "1.16 (unfinished)", "1.33 (unfinished)", "1.82 (unfinished)"], "moved_with_spin": true, "rise_in_the_cell's_pressure_from_start_to_top_GPa": -0.14}}, {"cell": 3, "solution_energy_eV": {"r²SCAN": -0.93, "PBEsol": -0.89, "RPBE": -0.91}, "barrier_eV": {"r²SCAN": 1.97, "PBEsol": 2.01, "RPBE": 1.88}, "top_over_the_element_eV": {"r²SCAN": 1.04, "PBEsol": 1.12, "RPBE": 0.98}, "end_over_start_eV": {"r²SCAN": 1.82, "PBEsol": 1.82, "RPBE": 1.75}, "log10_of_the_hop's_rate_per_s": {"100 °C": {"r²SCAN": -13.8, "PBEsol": -14.2, "RPBE": -12.5, "spread": 1.7}, "400 °C": {"r²SCAN": -1.6, "PBEsol": -1.9, "RPBE": -0.9, "spread": 1.0}}, "in_r²SCAN": {"start's_distance_from_the_void_Å": 0.1, "at_the_start": {"neighbours": {"Si": {"count": 9, "shortest_Å": 2.35, "mean_Å": 2.64}, "W": {"count": 4, "shortest_Å": 2.74, "mean_Å": 2.99}}, "charge_e": null, "moment_μB": 0.0, "atoms_near": "Si -1.83 0.77 -1.25; Si 1.74 -1.26 -1.20; Si 1.62 1.88 -0.14; Si -1.42 0.35 2.02; Si 1.33 -1.63 1.42; Si -1.36 2.22 0.62; W 0.97 1.00 2.36; W -0.13 -2.77 -0.36; Si 0.55 1.36 -2.40; Si -2.12 -1.58 -1.28; Si -1.84 -1.94 1.31; W -0.07 -1.07 -2.94; W 3.24 -0.14 0.52"}, "host_atoms_displaced_over_1_Å_at_the_start": {"Si": 1}, "rise_in_the_cell's_pressure_on_insertion_GPa": 1.61, "estimated_change_at_a_relaxed_volume_eV": {"solution_energy": -0.07, "barrier": -0.03}, "at_the_top": {"neighbours": {"Si": {"count": 8, "shortest_Å": 2.44, "mean_Å": 2.64}, "W": {"count": 3, "shortest_Å": 2.72, "mean_Å": 2.92}}, "charge_e": null, "moment_μB": 1.3, "cell's_moment_μB": 1.9, "moment's_size_in_each_method_μB": {"r²SCAN": 1.3, "PBEsol": 0.0, "RPBE": 0.8}, "atoms_near": "Si -0.20 2.18 -1.06; Si -0.45 0.18 -2.44; Si -0.63 2.05 1.40; Si 2.05 -0.52 -1.48; Si 0.50 -2.44 -0.69; W -0.22 -0.30 2.70; Si -2.46 0.82 0.92; W 2.22 -1.42 0.92; Si 1.83 0.99 1.88; Si -2.67 -0.53 -0.99; W 2.69 1.74 -0.52; Si 0.17 -2.82 1.70"}, "moving_most_across_the_top": "the guest", "at_the_end": {"neighbours": {"Si": {"count": 7, "shortest_Å": 2.38, "mean_Å": 2.61}, "W": {"count": 4, "shortest_Å": 2.81, "mean_Å": 3.02}}, "charge_e": 0.87, "volume_Å³": 10.8, "moment_μB": 1.4, "cell's_moment_μB": 1.7, "moment's_size_in_each_method_μB": {"r²SCAN": 1.4, "PBEsol": 0.0, "RPBE": 0.9}}, "jump_Å": 2.14, "neighbours_left_behind": 7, "other_atoms_that_moved_over_1_Å": ["Si 2.3", "Si 1.0"], "band": [[0.0, 0.0], [0.3, 0.53], [0.5, 0.74], [1.0, 1.67], [1.7, 2.02], [2.1, 1.97], [2.1, 1.85]], "other_bands'_tops_eV": ["2.05", "2.05", "2.07", "2.07", "2.49 (unfinished)", "2.71 (unfinished)"], "moved_with_spin": true, "rise_in_the_cell's_pressure_from_start_to_top_GPa": 0.3}}, {"cell": 3, "solution_energy_eV": {"r²SCAN": -0.51, "PBEsol": -0.5, "RPBE": -0.44}, "barrier_eV": {"r²SCAN": 0.75, "PBEsol": 0.62, "RPBE": 0.67}, "top_over_the_element_eV": {"r²SCAN": 0.23, "PBEsol": 0.12, "RPBE": 0.23}, "end_over_start_eV": {"r²SCAN": 0.42, "PBEsol": 0.22, "RPBE": 0.26}, "log10_of_the_hop's_rate_per_s": {"100 °C": {"r²SCAN": 2.8, "PBEsol": 4.5, "RPBE": 3.9, "spread": 1.7}, "400 °C": {"r²SCAN": 7.6, "PBEsol": 8.5, "RPBE": 8.1, "spread": 0.9}}, "in_r²SCAN": {"start's_distance_from_the_void_Å": 0.7, "at_the_start": {"neighbours": {"Si": {"count": 7, "shortest_Å": 2.43, "mean_Å": 2.63}, "W": {"count": 6, "shortest_Å": 2.69, "mean_Å": 3.04}}, "charge_e": 0.92, "volume_Å³": 10.4, "moment_μB": 1.2, "cell's_moment_μB": 1.2, "moment's_size_in_each_method_μB": {"r²SCAN": 1.2, "PBEsol": 0.0, "RPBE": 0.5}, "atoms_near": "Si 0.21 0.45 -2.38; Si -0.91 0.80 2.11; Si 1.81 1.64 -0.22; Si 0.59 -2.27 0.82; Si -2.61 -0.46 -0.30; W -0.96 -2.07 -1.44; Si 1.56 1.18 2.12; W -1.73 -1.71 1.66; W -0.13 2.85 0.80; Si 1.51 -2.01 -1.69; W -1.69 2.02 -1.71; W 2.74 0.01 -1.72; W 0.75 -1.04 3.04"}, "host_atoms_displaced_over_1_Å_at_the_start": {"Si": 1}, "rise_in_the_cell's_pressure_on_insertion_GPa": 1.41, "estimated_change_at_a_relaxed_volume_eV": {"solution_energy": -0.06, "barrier": 0.04}, "at_the_top": {"neighbours": {"Si": {"count": 7, "shortest_Å": 2.48, "mean_Å": 2.67}, "W": {"count": 5, "shortest_Å": 2.9, "mean_Å": 3.07}}, "charge_e": 0.96, "volume_Å³": 10.7, "moment_μB": 1.3, "cell's_moment_μB": 1.3, "moment's_size_in_each_method_μB": {"r²SCAN": 1.3, "PBEsol": 0.0, "RPBE": 0.6}, "atoms_near": "Si 0.29 2.40 -0.55; Si 2.54 -0.21 -0.21; Si 0.48 -0.90 -2.36; Si -1.60 1.82 0.97; Si 1.11 -2.34 -0.33; Si -0.86 -2.06 1.72; W -0.37 0.27 2.86; W 1.61 1.21 -2.17; W -2.73 -0.35 1.09; W -2.00 -0.85 -2.06; Si 2.07 0.23 2.17; Si 0.51 2.44 1.89; Si -1.00 1.48 -2.58; Si -1.83 -2.69 -0.32; W 2.67 2.25 0.49"}, "moving_most_across_the_top": "Si, 2.8 Å from the guest", "at_the_end": {"neighbours": {"Si": {"count": 8, "shortest_Å": 2.43, "mean_Å": 2.75}, "W": {"count": 5, "shortest_Å": 2.85, "mean_Å": 3.13}}, "charge_e": 0.96, "volume_Å³": 11.0, "moment_μB": 1.0, "cell's_moment_μB": 0.8, "moment's_size_in_each_method_μB": {"r²SCAN": 1.0, "PBEsol": 0.0, "RPBE": 0.0}}, "jump_Å": 2.16, "neighbours_left_behind": 5, "other_atoms_that_moved_over_1_Å": ["Si 2.2", "Si 1.4", "Si 1.4"], "band": [[0.0, 0.0], [0.1, 0.02], [0.0, -0.01], [0.5, 0.25], [1.3, 0.28], [1.5, 0.28], [1.7, 0.74], [1.8, 0.53], [2.2, 0.51], [2.2, 0.5], [2.2, 0.42]], "band's_warnings": ["neb_end_point"], "other_bands'_tops_eV": ["2.21 (unfinished)", "2.30 (unfinished)", "2.39 (unfinished)"], "moved_with_spin": true, "rise_in_the_cell's_pressure_from_start_to_top_GPa": -0.65}}], "run_times": ["a search for paths on the learned potential PET-MAD-S 1.6 (109 atoms): 2,358 s on 16 vCPUs (Intel Xeon).", "r²SCAN relaxations and elastic bands in our DFT code, for a guest in a void, 23 runs (109 atoms): 17 to 264 s each on one H100.", "searches for saddles and their ends with a learned potential, and not DFT, 10 runs (109 atoms): 52 to 223 s each on one shared H100.", "a search for paths on the learned potential PET-MAD-S 1.6, 5 runs (109 atoms): 1,003 to 2,366 s each on 4 vCPUs (AMD EPYC).", "searches for lower electronic states, and single points in r²SCAN, PBEsol and RPBE, in our DFT code, 11 runs (108 to 109 atoms): 24 to 76 s each on one H100.", "r²SCAN relaxation of an element's crystal in our DFT code (1 atoms): 10 s on 8 vCPUs (AMD EPYC).", "PBEsol relaxation of an element's crystal in our DFT code (1 atoms): 8 s on 8 vCPUs (AMD EPYC).", "RPBE relaxation of an element's crystal in our DFT code (1 atoms): 8 s on 8 vCPUs (AMD EPYC).", "searches for lower electronic states, and single points in r²SCAN, PBEsol and RPBE, in our DFT code, 2 runs (108 atoms): 21 to 27 s each on one H200."]}